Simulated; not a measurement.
{"formula": "CaC2S2O6F6", "space_group": "R-3", "property": "large polarons", "method": {"name": "r²SCAN+rVV10, by Fröhlich's model and Feynman's solution of it, from the band masses, the Born charges and the vibrations at Γ, with the response to a field in r²SCAN", "program": "dft", "known_error": "In our tests on six simple semiconductors and halides, the electrons' coupling lay within 20% of the value that follows from measurements in five (listed by Devreese, arXiv:cond-mat/0004497) and was half of it in CuCl (whose measured phonon we took from memory), and holes, edges of d or f bands and compounds of Pb, Bi or Po weren't tested."}, "notes": ["Masses are in electron masses, at the polar phonons' energy from each band edge, and α is the Fröhlich coupling. The model leaves out short-range forces, which can trap a carrier whatever its α.", "Here k is in the reciprocal vectors of the cell that is given.", "The remaining notes are on the crystal's structure and ground state.", "The gap in r²SCAN+rVV10 is typically 20 to 30% too narrow, by our tests."], "caution": "Some of these results are doubtful; see the notes after them.", "structure": {"cell": {"a": 5.236, "c": 31.18}, "sites": [["Ca", "3a", 0, 0, 0], ["C", "6c", 0, 0, 0.2182], ["S", "6c", 0, 0, 0.2773], ["O", "18f", 0.0536, 0.4098, 0.3778], ["F", "18f", 0.0325, 0.254, 0.204]], "relaxed_in": "r²SCAN+rVV10", "starting_structure": "a calculated one from the Materials Cloud three-dimensional crystals database, as copied in the data set Massive Atomic Diversity"}, "values": {"electron_frohlich_coupling": null, "electron_polaron_binding_meV": null, "electron_polaron_mass_m_e": null, "hole_frohlich_coupling": null, "hole_polaron_binding_meV": null, "hole_polaron_mass_m_e": null, "mean_longitudinal_polar_phonon_meV": null}, "ground_state": {"method": "r²SCAN+rVV10", "program": "dft", "energy_above_hull_meV_per_atom": 152, "magnetic_order": "none"}, "notes_on_the_results": {"notes": ["A polar vibration is so soft that the coupling depends on small errors in the forces. The lowest polar one lies at 35 cm⁻¹, and its kinetic energy is 53% F and 32% O. Adding (2.5 meV)² to the square of each vibration's energy changes the coupling by more than our limit of 8%.", "ε∞ is 2.04 and ε₀ is 3.50, and 1/ε∞ − 1/ε₀, as a mean over directions, is 0.203. The longitudinal polar modes that screen most lie between 5 and 162 meV. One mean stands for them only roughly. Of all this, only ε∞ counts as a value.", "Electrons, at Γ: the conductivity mass is 0.88, and α uses ⟨√m⟩² = 0.93. Summed over the polar modes, α is 3.93, and with a mean phonon of 44 meV the length √(ħ/2mω) is 9.7 Å. The polaron is bound by 182 meV, and its mass is 2.5. With the band's anisotropy, the coupling is taken to add to the polaron's mass as α = 4.33 would in a round band. None of these numbers for the electrons counts as a value, since they rest on that soft vibration.", "Holes, at the zone-boundary point k = (0.5, 0, 0.5): the conductivity mass is 6.3, and α uses ⟨√m⟩² = 11. Summed over the polar modes, α is 13.38, and with a mean phonon of 45 meV the length √(ħ/2mω) is 2.7 Å. The polaron is bound by 972 meV, and its mass is 30000. With the band's anisotropy, the coupling is taken to add to the polaron's mass as α = 22.75 would in a round band. By direction and band, the masses run from about 2.3 to 100 or more, so one mass stands for them only roughly. The polaron's binding and mass are unsure, since so strongly coupled a carrier may well trap itself and hop, which a large polaron's model doesn't describe. None of these numbers for the holes counts as a value, since they rest on that soft vibration."]}, "run_times": {"this_property": ["r²SCAN+rVV10 finite-difference Γ-point phonons with their ground state (17 atoms, 49 k-points): 62 s on 16 vCPUs (AMD EPYC).", "r²SCAN DFPT permittivity and Born charges with their ground state (17 atoms, 49 k-points, further k-points of its own for the field's response): 8 s on 16 vCPUs (AMD EPYC).", "r²SCAN+rVV10 single point with band energies, 2 runs (17 atoms, 49 k-points): 9 s (bands at 77 k-points) and 17 s (bands at 189 k-points) on 16 vCPUs (AMD EPYC).", "Together these used 26 vCPU-minutes."]}}